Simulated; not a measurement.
{"subject": "Diffusion of Mo in place of Si, with one Si vacancy, along the Σ5 (310)[001] symmetric tilt boundary of CoSi2 (fluorite)", "series": ["Vacancies, alone or with a guest, diffusing along the Σ5 (310)[001] symmetric tilt boundary of CoSi2 (fluorite), in which the moving element changes", "Diffusion of Mo in place of Si, with one Si vacancy, along grain boundaries of CoSi2 (fluorite), in which the boundary changes"], "method": "Plane-wave PAW r²SCAN, at a cutoff of 510 eV, with no spin–orbit coupling, zero-point energy, tunnelling or entropy. The periodic cell has 174 sites and one defect, 8.4 Å from its images. Its size is fixed, as are the atoms at its second boundary, 12.4 Å away. The perfect crystal's cell has 96 sites, and meshes that are about as dense. A learned potential proposed the defect's forms and the hops between them, some of several atoms at once, within about 4.5 Å of the boundary. An optimiser of ours then relaxed on r²SCAN's forces the forms that might be lowest, and the forms and saddles of the lowest routes, aiming at 0.03 eV/Å, on 4 k-points and with a Gaussian smearing of 0.25 eV. Those runs had no spin. It passed by those of the host's hops that the potential, corrected by the case's DFT results, put about 0.3 eV or more under their route's top. For some lesser hop it found only a path that stays under the route's top, and no saddle. Hops in which atoms pass from site to site in a ring round the cell, or that take an antisite about half its width from the rest of the defect, were left out. Each relaxed hop was traced from end to end, in steps that move no atom by more than about 1 Å, so a short one may have no points but its ends and its top. No frequencies were calculated. Each energy is a single point on 26 k-points, with a search for lower electronic states, extrapolated from a smearing of 0.15 eV. There the program solves a few k-points and interpolates to the rest, and the search's trials take a coarser mesh. The other methods are such single points on r²SCAN's deciding structures, on 26 k-points, scaled to their own volume of CoSi2: PBEsol (390 eV, lengths × 0.9993) and RPBE (390 eV, lengths × 1.0144). Lengths, charges and moments are r²SCAN's. A route is a chain of hops that carries Mo on without end, at least partly along the named direction, and its migration barrier is its highest point over that defect's lowest form. A guest and its vacancy or extra atom travel together, within about half the cell's width, so routes on which they part are left out. Of the host's atoms only Si was sent from site to site, so forms and routes with antisites weren't sought, though any that turned up count. They could raise or lower the barrier. Each migration barrier counts from the lowest state in its own cell, so where the boundary binds the mover it can have a higher one than the crystal and still carry more.", "known_errors": "In random cases without a gap, a second search, twice as hard and on another potential, changed the easiest direction's value by 0.03 eV on average (2% of the mean value), and by over 0.1 eV in 4 of 32, and the other direction's by 0.02 eV on average (1% of the mean value), and by over 0.1 eV in 3 of 32. In tests, mostly of metals' grain boundaries, a new search in a cell of about twice the area changed the easiest direction's value by 0.15 eV on average (8% of the mean value), and by over 0.1 eV in 7 of 12, and the other direction's by 0.13 eV on average (6% of the mean value), and by over 0.1 eV in 3 of 11. One ordered boundary or interface at 0 K isn't a real one, which is more disordered and has many routes. ", "lab_check": "Too few measurements could be compared to pass or fail our migration barriers in conducting compounds. The mean error of r²SCAN was 1.56 eV for 3 loosely measured activation energies of guests in films of TiN (205% of their size, with all of ours too high). Such measurements disagree widely, and a film may have open gaps between its grains.", "clean_boundary": {"method": "r²SCAN", "crystal": "fluorite", "sigma": 5, "disorientation_deg": 36.87, "energy_J_m2": 1.29, "excess_volume_A": 0.22, "roomiest_hole_radius_A": 2.49, "roomiest_hole_radius_in_the_bulk_A": 2.3, "repeat_in_coincidence_cells": 2, "found_by": "A search of 6,984 trials on interatomic potentials, ranked by the learned PET-MAD, varied the grains' slide, the boundary's number of atoms and its repeat, at the crystal's composition. r²SCAN relaxed the lowest candidates, and this is the lowest of those that ended soundly, or the simplest that ties with it. Another form lies within 3% of its energy."}, "doubts": ["At the boundary a lone Si vacancy's lowest form has antisites in r²SCAN. Those weren't sought systematically beside the guest, so the pair may be only metastable, and its values don't compare with that vacancy's.", "Some of these results are doubtful; see the notes after them."], "in_the_perfect_crystal": [{"defect": "Mo in place of Si, with one Si vacancy", "searched": {"PET-MAD": {"starts": 109, "forms": 20, "paths": 76}, "r²SCAN": {"forms": 9, "paths": 4, "further_tops_looked_at": 1}}, "forms": [{"form": "A", "Mo": {"neighbours_A": {"Co": [2.34, 2.34, 2.34, 2.34], "Si": [2.66, 2.66, 2.66, 2.73, 2.73, 2.73]}, "next_atom_beyond_those_A": 3.67, "Voronoi_volume_A3": 14.1, "from_the_nearest_Si_site_A": 0.12, "Bader_charge_e": 0.8}, "emptiest_Si_site_before_it_was_emptied": {"neighbours_A": {"Co": [2.3, 2.3, 2.3, 2.3], "Si": [2.66, 2.66, 2.66, 2.66, 2.66, 2.66]}, "next_atom_beyond_those_A": 3.76, "Voronoi_volume_A3": 13.5}, "nearest_atom_to_that_site_now_A": 2.14, "Mo_to_that_A": 4.49, "over_the_lowest_form_eV": {"r²SCAN": 0.0}}, {"form": "B", "Mo": {"neighbours_A": {"Co": [2.39, 2.4, 2.42], "Si": [2.54, 2.54, 2.56, 2.8, 2.84, 2.84]}, "next_atom_beyond_those_A": 3.35, "Voronoi_volume_A3": 15.5, "from_the_nearest_Si_site_A": 0.3, "Bader_charge_e": 0.65}, "emptiest_Si_site_before_it_was_emptied": {"neighbours_A": {"Co": [2.3, 2.3, 2.3, 2.3], "Si": [2.66, 2.66, 2.66, 2.66, 2.66, 2.66]}, "next_atom_beyond_those_A": 3.76, "Voronoi_volume_A3": 13.5}, "nearest_atom_to_that_site_now_A": 2.17, "Mo_to_that_A": 3.53, "host_atoms_well_off_their_sites": 1, "over_the_lowest_form_eV": {"r²SCAN": 1.35}}, {"form": "C", "Mo": {"neighbours_A": {"Co": [2.42], "Si": [2.53, 2.53, 2.54, 2.54]}, "next_atom_beyond_those_A": 3.19, "Voronoi_volume_A3": 17.2, "from_the_nearest_Si_site_A": 1.5, "Bader_charge_e": 0.48, "moment_muB": 0.63}, "emptiest_Si_site_before_it_was_emptied": {"neighbours_A": {"Co": [2.3, 2.3, 2.3, 2.3], "Si": [2.66, 2.66, 2.66, 2.66, 2.66, 2.66]}, "next_atom_beyond_those_A": 3.76, "Voronoi_volume_A3": 13.5}, "nearest_atom_to_that_site_now_A": 1.5, "Mo_to_that_A": 1.5, "host_atoms_well_off_their_sites": 1, "over_the_lowest_form_eV": {"r²SCAN": 1.45}}], "main_hops": [{"hop": 1, "between_forms": ["one that isn't listed", "one that isn't listed"], "atoms_that_move_A": [["Co", 2.52]], "Co_at_the_top": {"neighbours_A": {"Si": [2.15, 2.15, 2.19]}, "next_atom_beyond_those_A": 2.68, "Voronoi_volume_A3": 14.1, "Bader_charge_e": -0.57, "moment_muB": 1.16}, "top_over_the_lowest_form_eV": {"r²SCAN": 2.27}}, {"hop": 2, "between_forms": ["B", "C"], "atoms_that_move_A": [["Si", 2.58], ["Mo", 1.22]], "Mo_at_the_top": {"neighbours_A": {"Co": [2.3, 2.38, 2.42], "Si": [2.51, 2.56, 2.64, 2.74, 2.75, 2.79]}, "next_atom_beyond_those_A": 3.61, "Voronoi_volume_A3": 14.8, "Bader_charge_e": 0.61}, "top_over_its_two_ends_eV": {"r²SCAN": [1.05, 0.95]}, "top_over_the_lowest_form_eV": {"r²SCAN": 2.4}}], "lowest_route_in_any_direction": {"hops_in_a_repeat": 20, "repeat_A": 5.32, "highest_hop": 2, "migration_barrier_eV": {"r²SCAN": 2.4, "PBEsol": 2.04, "RPBE": 2.1}}}], "at_the_boundary": [{"defect": "Mo in place of Si, with one Si vacancy", "searched": {"PET-MAD": {"starts": 648, "forms": 536, "paths": 843}, "r²SCAN": {"forms": 71, "paths": 36, "further_tops_looked_at": 76}}, "forms": [{"form": "A", "Mo": {"height_A": 0.81, "neighbours_A": {"Si": [2.42, 2.45, 2.49, 2.52, 2.61, 2.69], "Co": [2.57, 2.76, 2.81, 2.83, 2.99]}, "next_atom_beyond_those_A": 3.07, "Voronoi_volume_A3": 13.8, "from_the_nearest_Si_site_A": 1.49, "Bader_charge_e": 0.44, "moment_muB": 0.02}, "antisites": ["Si on Co, 4.0 Å from the empty site"], "atoms_between_sites": ["Co", "Co", "Mo", "Si", "Si"], "element_of_the_empty_site": "Si", "emptiest_Si_site_before_it_was_emptied": {"height_A": 0.02, "neighbours_A": {"Co": [2.24, 2.26, 2.27], "Si": [2.42, 2.46, 2.46, 2.66]}, "next_atom_beyond_those_A": 2.93, "Voronoi_volume_A3": 13.5}, "nearest_atom_to_that_site_now_A": 1.8, "Mo_to_that_A": 4.91, "host_atoms_well_off_their_sites": 4, "over_the_lowest_form_eV": {"r²SCAN": 0.0}}, {"form": "B", "Mo": {"height_A": 0.81, "neighbours_A": {"Si": [2.43, 2.46, 2.5, 2.52, 2.6, 2.69], "Co": [2.55, 2.77, 2.78, 2.83, 2.97]}, "next_atom_beyond_those_A": 3.09, "Voronoi_volume_A3": 13.9, "from_the_nearest_Si_site_A": 1.49, "Bader_charge_e": 0.46, "moment_muB": 0.03}, "antisites": ["Si on Co, 4.0 Å from the empty site"], "atoms_between_sites": ["Co", "Co", "Mo", "Si", "Si"], "element_of_the_empty_site": "Si", "emptiest_Si_site_before_it_was_emptied": {"height_A": 0.02, "neighbours_A": {"Co": [2.24, 2.26, 2.27], "Si": [2.42, 2.46, 2.46, 2.66]}, "next_atom_beyond_those_A": 2.93, "Voronoi_volume_A3": 13.5}, "nearest_atom_to_that_site_now_A": 2.0, "Mo_to_that_A": 4.92, "host_atoms_well_off_their_sites": 3, "over_the_lowest_form_eV": {"r²SCAN": 0.03}}, {"form": "C", "Mo": {"height_A": 0.79, "neighbours_A": {"Si": [2.43, 2.47, 2.48, 2.53, 2.72, 2.79, 2.99], "Co": [2.6, 2.6, 2.78, 2.86]}, "next_atom_beyond_those_A": 3.15, "Voronoi_volume_A3": 14.3, "from_the_nearest_Si_site_A": 1.14, "Bader_charge_e": 0.46}, "emptiest_Si_site_before_it_was_emptied": {"height_A": 0.96, "neighbours_A": {"Co": [2.18], "Si": [2.39, 2.44, 2.46, 2.51, 2.67, 2.7]}, "next_atom_beyond_those_A": 3.3, "Voronoi_volume_A3": 15.0}, "nearest_atom_to_that_site_now_A": 1.97, "Mo_to_that_A": 2.69, "over_the_lowest_form_eV": {"r²SCAN": 0.11}}, {"form": "D", "Mo": {"height_A": 0.8, "neighbours_A": {"Si": [2.41, 2.43, 2.52, 2.6, 2.6], "Co": [2.57, 2.65, 2.73, 2.76, 2.84]}, "next_atom_beyond_those_A": 3.09, "Voronoi_volume_A3": 14.3, "from_the_nearest_Si_site_A": 1.19, "Bader_charge_e": 0.48, "moment_muB": -0.01}, "emptiest_Si_site_before_it_was_emptied": {"height_A": 0.96, "neighbours_A": {"Co": [2.18], "Si": [2.39, 2.44, 2.46, 2.51, 2.67, 2.7]}, "next_atom_beyond_those_A": 3.3, "Voronoi_volume_A3": 15.0}, "nearest_atom_to_that_site_now_A": 2.09, "Mo_to_that_A": 2.73, "over_the_lowest_form_eV": {"r²SCAN": 0.44}}, {"form": "E", "Mo": {"height_A": 0.54, "neighbours_A": {"Co": [2.25], "Si": [2.42, 2.47, 2.62, 2.63, 2.71, 2.84, 2.89]}, "next_atom_beyond_those_A": 2.92, "Voronoi_volume_A3": 15.0, "from_the_nearest_Si_site_A": 0.69, "Bader_charge_e": 0.31, "moment_muB": -0.01}, "emptiest_Si_site_before_it_was_emptied": {"height_A": 0.01, "neighbours_A": {"Co": [2.25, 2.26, 2.31, 2.32], "Si": [2.42, 2.43, 2.67]}, "next_atom_beyond_those_A": 3.09, "Voronoi_volume_A3": 13.7}, "nearest_atom_to_that_site_now_A": 2.18, "Mo_to_that_A": 4.15, "over_the_lowest_form_eV": {"r²SCAN": 1.49}}, {"form": "F", "Mo": {"height_A": 0.23, "neighbours_A": {"Co": [2.47, 2.54, 2.6, 2.68, 2.68], "Si": [2.47, 2.52, 2.58, 2.82]}, "next_atom_beyond_those_A": 3.28, "Voronoi_volume_A3": 15.4, "from_the_nearest_Si_site_A": 0.11, "Bader_charge_e": 0.61}, "emptiest_Si_site_before_it_was_emptied": {"height_A": 1.23, "neighbours_A": {"Co": [2.22, 2.29, 2.37], "Si": [2.41, 2.53, 2.54, 2.58, 2.62, 2.8]}, "next_atom_beyond_those_A": 3.51, "Voronoi_volume_A3": 13.5}, "nearest_atom_to_that_site_now_A": 2.12, "Mo_to_that_A": 2.54, "over_the_lowest_form_eV": {"r²SCAN": 1.95}}, {"form": "G", "Mo": {"height_A": 0.8, "neighbours_A": {"Co": [2.33, 2.44, 2.55], "Si": [2.51, 2.66, 2.78, 2.87, 2.88]}, "next_atom_beyond_those_A": 3.12, "Voronoi_volume_A3": 16.9, "from_the_nearest_Si_site_A": 0.49, "Bader_charge_e": 0.71}, "emptiest_Si_site_before_it_was_emptied": {"height_A": 1.17, "neighbours_A": {"Co": [2.21, 2.3, 2.38], "Si": [2.41, 2.56, 2.59, 2.6, 2.67, 2.79]}, "next_atom_beyond_those_A": 3.48, "Voronoi_volume_A3": 13.8}, "nearest_atom_to_that_site_now_A": 1.81, "Mo_to_that_A": 1.98, "host_atoms_well_off_their_sites": 1, "over_the_lowest_form_eV": {"r²SCAN": 2.45}}, {"form": "H", "Mo": {"height_A": 0.22, "neighbours_A": {"Co": [2.36, 2.42, 2.65, 2.71, 2.76], "Si": [2.43, 2.43, 2.48, 2.55, 2.8]}, "next_atom_beyond_those_A": 3.46, "Voronoi_volume_A3": 13.6, "from_the_nearest_Si_site_A": 0.54, "Bader_charge_e": 0.5}, "emptiest_Si_site_before_it_was_emptied": {"height_A": 1.23, "neighbours_A": {"Co": [2.22, 2.29, 2.37], "Si": [2.41, 2.53, 2.54, 2.58, 2.62, 2.8]}, "next_atom_beyond_those_A": 3.51, "Voronoi_volume_A3": 13.5}, "nearest_atom_to_that_site_now_A": 2.22, "Mo_to_that_A": 2.91, "host_atoms_well_off_their_sites": 1, "over_the_lowest_form_eV": {"r²SCAN": 2.84}}], "main_hops": [{"hop": 1, "between_forms": ["one that isn't listed", "one that isn't listed"], "atoms_that_move_A": [["Si", 3.65]], "Si_at_the_top": {"height_A": 0.23, "neighbours_A": {"Co": [2.22, 2.57, 2.73], "Si": [2.39, 2.45, 2.59, 2.63]}, "next_atom_beyond_those_A": 3.02, "Voronoi_volume_A3": 14.7, "Bader_charge_e": 0.15, "moment_muB": -0.01}, "top_over_the_lowest_form_eV": {"r²SCAN": 2.15}}, {"hop": 2, "between_forms": ["one that isn't listed", "one that isn't listed"], "atoms_that_move_A": [["Si", 2.45]], "Si_at_the_top": {"height_A": 2.04, "neighbours_A": {"Co": [2.16, 2.23]}, "next_atom_beyond_those_A": 2.46, "Voronoi_volume_A3": 14.8, "Bader_charge_e": 0.3}, "top_over_the_lowest_form_eV": {"r²SCAN": 2.2}}, {"hop": 3, "between_forms": ["E", "D"], "atoms_that_move_A": [["Mo", 3.26]], "Mo_at_the_top": {"height_A": 0.85, "neighbours_A": {"Co": [2.35], "Si": [2.36, 2.4, 2.43]}, "next_atom_beyond_those_A": 2.84, "Voronoi_volume_A3": 16.7, "Bader_charge_e": 0.35, "moment_muB": -0.22}, "top_over_its_two_ends_eV": {"r²SCAN": [0.75, 1.79]}, "top_over_the_lowest_form_eV": {"r²SCAN": 2.24}}, {"hop": 4, "between_forms": ["one that isn't listed", "one that isn't listed"], "atoms_that_move_A": [["Si", 2.42]], "Si_at_the_top": {"height_A": 2.01, "neighbours_A": {"Co": [2.12, 2.13]}, "next_atom_beyond_those_A": 2.64, "Voronoi_volume_A3": 17.7, "Bader_charge_e": 0.73}, "top_over_the_lowest_form_eV": {"r²SCAN": 2.25}}, {"hop": 5, "between_forms": ["H", "one that isn't listed"], "atoms_that_move_A": [["Si", 2.11]], "Si_at_the_top": {"height_A": 1.57, "neighbours_A": {"Co": [2.26, 2.3, 2.48], "Mo": [2.38], "Si": [2.42, 2.42]}, "next_atom_beyond_those_A": 3.02, "Voronoi_volume_A3": 14.1, "Bader_charge_e": 0.2}, "top_over_the_lowest_form_eV": {"r²SCAN": 3.04}}, {"hop": 6, "between_forms": ["H", "F"], "atoms_that_move_A": [["Si", 2.03]], "Si_at_the_top": {"height_A": 2.17, "neighbours_A": {"Co": [2.24, 2.25, 2.27, 2.62], "Si": [2.38, 2.49], "Mo": [2.45]}, "next_atom_beyond_those_A": 3.07, "Voronoi_volume_A3": 13.6, "Bader_charge_e": 0.28}, "top_over_its_two_ends_eV": {"r²SCAN": [0.22, 1.1]}, "top_over_the_lowest_form_eV": {"r²SCAN": 3.05}}, {"hop": 7, "between_forms": ["F", "G"], "atoms_that_move_A": [["Mo", 2.18], ["Si", 1.82]], "Mo_at_the_top": {"height_A": 1.01, "neighbours_A": {"Co": [2.33, 2.42, 2.42], "Si": [2.4, 2.63, 2.71, 2.76, 2.82]}, "next_atom_beyond_those_A": 3.23, "Voronoi_volume_A3": 16.1, "Bader_charge_e": 0.6, "moment_muB": -0.05}, "top_over_its_two_ends_eV": {"r²SCAN": [1.1, 0.61]}, "top_over_the_lowest_form_eV": {"r²SCAN": 3.05}}], "lowest_route_along_[001]": {"hops_in_a_repeat": 17, "repeat_A": {"[001]": 10.63, "[1-30]": 0.0}, "highest_hop": 4, "migration_barrier_eV": {"r²SCAN": 2.25, "PBEsol": 2.1, "RPBE": 1.93}}, "lowest_route_along_[1-30]": {"hops_in_a_repeat": 21, "repeat_A": {"[001]": 0.0, "[1-30]": 8.41}, "highest_hop": 7, "migration_barrier_eV": {"r²SCAN": 3.05, "PBEsol": 2.76, "RPBE": 2.53}}}], "result": {"in the perfect crystal": {"migration_barrier_eV": {"r²SCAN": 2.4, "PBEsol": 2.04, "RPBE": 2.1}}, "along [001]": {"migration_barrier_eV": {"r²SCAN": 2.25, "PBEsol": 2.1, "RPBE": 1.93}}, "along [1-30]": {"migration_barrier_eV": {"r²SCAN": 3.05, "PBEsol": 2.76, "RPBE": 2.53}}, "segregation_energy_eV_negative_if_bound": {"r²SCAN": -2.11, "PBEsol": -1.89, "RPBE": -1.59}, "easiest_top_over_the_lowest_state_in_the_perfect_crystal_eV": {"r²SCAN": 0.14, "PBEsol": 0.21, "RPBE": 0.35}, "easiest_direction_less_the_perfect_crystal_eV": {"r²SCAN": -0.15, "PBEsol": 0.06, "RPBE": -0.16}, "agreement": "The methods disagree on the sign. In r²SCAN and RPBE the migration barrier is lower along the boundary. In PBEsol the migration barrier is higher along the boundary. They span 0.22 eV, or 138% of the largest.", "with_the_segregation_energy_counted": {"about": "That difference plus the segregation energy is the change in the activation energy of the flux that this defect carries, while it's dilute and in equilibrium with the perfect crystal. A strongly bound one soon fills its sites, and then gains less. Another defect may carry more.", "easiest_direction_less_the_perfect_crystal_eV": {"r²SCAN": -2.26, "PBEsol": -1.83, "RPBE": -1.75}, "agreement": "The methods agree on the sign. In r²SCAN, PBEsol and RPBE that flux has a lower activation energy along the boundary. They span 0.51 eV, or 23% of the largest."}, "log10_rates": {"about": "The common logarithm of (kT/h) exp(−E/kT), per second, with that migration barrier as E. The prefactor is assumed, and entropies and correlation are left out, so it may be off by a few powers of ten. It's for a defect that is already there.", "at_100_C": {"easiest direction": {"r²SCAN": -17.5, "PBEsol": -15.5, "RPBE": -13.2, "spread": 4.3}, "perfect crystal": {"r²SCAN": -19.5, "PBEsol": -14.7, "RPBE": -15.5, "spread": 4.8}}, "at_400_C": {"easiest direction": {"r²SCAN": -3.7, "PBEsol": -2.6, "RPBE": -1.3, "spread": 2.4}, "perfect crystal": {"r²SCAN": -4.8, "PBEsol": -2.1, "RPBE": -2.6, "spread": 2.7}}}}, "structures": {"of": "Mo in place of Si, with one Si vacancy, at the boundary, relaxed in r²SCAN", "cell_A": [[10.6311, 0.0, 0.0], [0.0, 8.4046, 0.0], [0.0, 0.0, 24.8159]], "boundary_at_z_A": 12.41, "symbols": "Co Co Co Co Co Co Co Co Co Co Si Si Si Si Si Si Si Si Si Si Si Si Si Si Si Si Si Si Si Si Co Co Co Co Co Co Co Co Co Co Co Co Co Co Co Co Co Co Co Co Co Co Co Co Co Co Co Co Co Co Co Co Co Co Co Co Co Co Co Co Co Co Co Co Co Co Co Co Si Si Si Si Si Si Si Si Si Si Si Si Si Si Si Si Si Si Si Si Si Si Si Si Si Si Si Si Si Si Si Si Si Si Si Si Si Si Si Si Si Si Si Si Si Si Si Si Si Si Si Si Si Si Si Si Si Si Si Si Si Si Si Si Si Si Si Si Si Si Si Si Si Si Si Si Si Si Si Si Si Si Si Si Si Si Si Si Si Si Si Si Si Si Mo", "lowest_form_A": [[2.72, 0.79, 0.03], [8.02, 0.85, 0.06], [5.47, 6.51, 1.22], [7.83, 4.4, 1.83], [2.63, 4.32, 1.97], [8.08, 4.06, 22.85], [5.45, 6.57, 23.54], [0.08, 6.29, 23.7], [10.61, 3.74, 24.37], [4.04, 4.79, 24.64], [3.66, 7.07, 0.01], [0.06, 6.96, 0.96], [9.3, 2.71, 1.14], [1.3, 2.67, 1.15], [3.94, 2.69, 1.15], [6.72, 2.5, 1.17], [1.42, 0.26, 1.95], [9.24, 0.24, 1.96], [4.04, 0.05, 1.97], [6.64, 0.03, 1.98], [1.36, 8.12, 22.98], [9.35, 8.11, 22.99], [9.25, 2.19, 23.51], [1.4, 2.17, 23.52], [6.73, 2.35, 23.58], [3.94, 2.54, 23.59], [6.38, 4.64, 24.62], [8.87, 5.31, 24.75], [1.8, 5.15, 24.79], [7.25, 7.15, 24.79], [5.32, 1.78, 2.72], [10.61, 1.85, 2.81], [2.65, 7.73, 3.64], [8.02, 7.74, 3.68], [10.6, 5.2, 4.47], [5.3, 5.17, 4.57], [8.0, 2.69, 5.35], [2.63, 2.66, 5.38], [10.67, 0.18, 6.28], [5.31, 0.19, 6.15], [2.61, 6.06, 7.04], [8.01, 6.08, 7.03], [0.03, 3.53, 7.98], [5.31, 3.61, 7.84], [2.82, 0.94, 8.91], [7.94, 0.98, 8.82], [0.01, 6.91, 9.73], [5.25, 7.31, 9.55], [7.76, 4.5, 10.29], [2.82, 4.4, 10.44], [5.42, 2.16, 11.31], [10.62, 1.99, 11.23], [-1.23, 3.83, 12.19], [5.31, 4.72, 11.89], [7.96, 7.46, 12.48], [2.69, 7.53, 12.51], [5.24, 1.47, 13.51], [2.57, 3.98, 14.25], [7.94, 4.02, 14.31], [5.29, 6.55, 15.18], [0.02, 6.54, 15.14], [7.99, 0.68, 15.92], [2.64, 0.66, 16.05], [-0.01, 3.2, 16.88], [5.29, 3.21, 16.84], [2.67, 5.71, 17.72], [7.95, 5.75, 17.72], [-0.0, 8.23, 18.54], [5.33, 8.26, 18.59], [7.96, 2.36, 19.39], [2.66, 2.35, 19.41], [10.61, 4.86, 20.21], [5.31, 4.87, 20.29], [8.02, 7.46, 21.14], [2.67, 7.44, 21.16], [10.63, 1.37, 21.95], [5.32, 1.62, 22.03], [2.46, 4.04, 22.76], [9.26, 6.0, 2.8], [1.36, 6.0, 2.83], [3.97, 5.98, 2.87], [6.69, 6.02, 3.0], [9.25, 3.54, 3.63], [6.63, 3.49, 3.67], [1.33, 3.52, 3.68], [3.98, 3.48, 3.69], [1.31, 1.0, 4.52], [3.98, 1.01, 4.49], [6.66, 1.01, 4.49], [9.35, 1.01, 4.56], [1.31, 6.89, 5.35], [3.97, 6.88, 5.33], [9.34, 6.92, 5.38], [6.65, 6.9, 5.36], [1.3, 4.36, 6.2], [9.33, 4.36, 6.22], [3.92, 4.37, 6.2], [6.7, 4.38, 6.19], [9.3, 1.86, 7.11], [1.39, 1.84, 7.15], [3.99, 1.87, 7.07], [6.66, 1.87, 7.04], [1.34, 7.76, 8.01], [9.33, 7.75, 7.96], [3.94, 7.74, 7.75], [6.69, 7.79, 7.8], [9.3, 5.24, 8.71], [1.36, 5.22, 8.76], [6.56, 5.37, 8.63], [4.0, 5.31, 8.68], [9.21, 2.82, 9.65], [4.07, 2.73, 9.56], [1.44, 2.69, 9.62], [6.64, 2.72, 9.47], [3.97, 0.4, 10.92], [6.74, 0.4, 10.76], [9.28, 0.24, 10.61], [1.38, 0.25, 10.66], [1.44, 6.09, 11.19], [9.21, 5.97, 11.17], [3.96, 6.29, 11.08], [6.65, 6.32, 11.04], [3.76, 3.24, 12.51], [1.31, 3.73, 12.14], [7.14, 3.46, 12.22], [10.7, 1.6, 13.35], [1.4, 5.8, 13.57], [9.24, 5.67, 13.56], [6.61, 5.73, 13.52], [4.0, 5.72, 13.53], [9.29, 8.05, 14.35], [1.4, 8.22, 14.35], [6.56, 8.21, 14.33], [3.96, 8.24, 14.35], [1.35, 2.37, 15.28], [9.28, 2.46, 15.29], [6.55, 2.34, 15.16], [3.96, 2.34, 15.16], [1.34, 4.87, 16.05], [3.94, 4.86, 16.0], [9.27, 4.9, 16.06], [6.65, 4.87, 16.03], [9.3, 7.4, 16.87], [6.63, 7.42, 16.86], [4.0, 7.4, 16.89], [1.33, 7.38, 16.88], [9.28, 1.5, 17.71], [6.65, 1.52, 17.68], [1.33, 1.52, 17.74], [3.99, 1.52, 17.71], [9.28, 4.04, 18.55], [1.34, 4.03, 18.56], [6.62, 4.05, 18.55], [4.0, 4.04, 18.57], [1.34, 6.56, 19.42], [9.29, 6.57, 19.41], [6.65, 6.57, 19.45], [3.99, 6.57, 19.44], [9.31, 0.68, 20.21], [1.34, 0.65, 20.23], [6.63, 0.7, 20.27], [4.01, 0.7, 20.28], [1.28, 3.15, 21.06], [9.32, 3.16, 21.07], [3.92, 3.23, 21.09], [6.7, 3.23, 21.1], [1.32, 5.74, 21.84], [6.72, 5.7, 21.88], [9.33, 5.72, 21.91], [3.97, 5.66, 22.03], [6.66, 8.31, 22.74], [4.03, 8.31, 22.78], [8.22, 1.5, 13.22]], "top_of_the_easiest_route_A": [[2.72, 0.79, 0.03], [8.02, 0.85, 0.06], [5.47, 6.51, 1.22], [7.83, 4.4, 1.83], [2.63, 4.32, 1.97], [8.08, 4.06, 22.85], [5.45, 6.57, 23.54], [0.08, 6.29, 23.7], [10.61, 3.74, 24.37], [4.04, 4.79, 24.64], [3.66, 7.07, 0.01], [0.06, 6.96, 0.96], [9.3, 2.71, 1.14], [1.3, 2.67, 1.15], [3.94, 2.69, 1.15], [6.72, 2.5, 1.17], [1.42, 0.26, 1.95], [9.24, 0.24, 1.96], [4.04, 0.05, 1.97], [6.64, 0.03, 1.98], [1.36, 8.12, 22.98], [9.35, 8.11, 22.99], [9.25, 2.19, 23.51], [1.4, 2.17, 23.52], [6.73, 2.35, 23.58], [3.94, 2.54, 23.59], [6.38, 4.64, 24.62], [8.87, 5.31, 24.75], [1.8, 5.15, 24.79], [7.25, 7.15, 24.79], [5.32, 1.78, 2.72], [10.61, 1.86, 2.8], [2.66, 7.72, 3.64], [8.01, 7.73, 3.67], [10.6, 5.2, 4.45], [5.32, 5.15, 4.57], [7.96, 2.68, 5.33], [2.66, 2.65, 5.35], [10.62, 0.16, 6.18], [5.33, 0.15, 6.2], [2.67, 6.03, 7.0], [7.98, 6.07, 7.05], [0.02, 3.55, 7.86], [5.35, 3.5, 7.9], [2.58, 0.91, 8.75], [7.98, 1.03, 8.82], [0.04, 7.03, 9.57], [5.32, 6.87, 9.64], [8.11, 4.39, 10.39], [2.78, 4.31, 10.33], [5.09, 1.87, 11.2], [10.67, 2.05, 11.37], [-0.31, 4.66, 12.17], [6.54, 3.61, 12.25], [7.89, 7.68, 12.34], [2.55, 7.4, 12.33], [5.01, 2.09, 13.62], [2.77, 4.04, 14.22], [8.08, 4.08, 14.31], [5.33, 6.57, 15.18], [-0.02, 6.6, 15.2], [7.83, 0.71, 16.02], [2.67, 0.72, 15.99], [0.0, 3.18, 16.82], [5.31, 3.31, 16.97], [2.65, 5.74, 17.73], [7.98, 5.74, 17.75], [-0.01, 8.27, 18.51], [5.3, 8.25, 18.63], [7.96, 2.37, 19.41], [2.64, 2.35, 19.4], [10.61, 4.86, 20.21], [5.31, 4.9, 20.34], [8.04, 7.47, 21.15], [2.65, 7.44, 21.16], [10.62, 1.36, 21.95], [5.31, 1.63, 22.04], [2.45, 4.04, 22.77], [9.26, 6.0, 2.78], [1.36, 6.0, 2.82], [3.98, 5.97, 2.88], [6.68, 6.01, 3.0], [9.24, 3.54, 3.62], [6.62, 3.49, 3.66], [1.34, 3.51, 3.67], [3.99, 3.48, 3.67], [1.32, 0.99, 4.5], [4.01, 0.99, 4.5], [6.63, 0.99, 4.51], [9.31, 1.02, 4.51], [1.32, 6.88, 5.32], [4.0, 6.88, 5.34], [9.3, 6.88, 5.36], [6.65, 6.88, 5.38], [1.33, 4.36, 6.14], [9.3, 4.37, 6.18], [3.99, 4.31, 6.21], [6.67, 4.35, 6.23], [9.29, 1.86, 7.05], [1.32, 1.83, 7.04], [3.97, 1.8, 7.05], [6.67, 1.83, 7.06], [1.33, 7.69, 7.8], [9.28, 7.77, 7.89], [4.0, 7.71, 7.9], [6.64, 7.74, 7.93], [9.35, 5.25, 8.69], [1.36, 5.21, 8.68], [6.69, 5.18, 8.72], [4.02, 5.21, 8.64], [9.37, 2.7, 9.56], [3.95, 2.6, 9.43], [1.34, 2.68, 9.53], [6.62, 2.74, 9.73], [3.86, 0.14, 10.56], [6.58, 0.17, 10.43], [9.31, 0.28, 10.58], [1.34, 0.26, 10.64], [1.32, 5.97, 11.08], [9.22, 6.24, 11.09], [3.92, 6.05, 11.15], [6.67, 5.95, 11.2], [4.16, 3.8, 12.23], [1.63, 3.54, 12.11], [8.75, 3.08, 12.28], [6.85, 1.31, 12.59], [10.6, 1.38, 13.42], [1.25, 5.66, 13.55], [9.17, 5.93, 13.58], [6.64, 5.67, 13.56], [3.86, 5.97, 13.61], [9.1, 8.21, 14.36], [1.53, 7.97, 14.36], [5.34, 8.56, 14.42], [1.39, 2.48, 15.22], [9.22, 2.38, 15.23], [6.6, 2.52, 15.24], [3.93, 2.48, 15.44], [1.34, 4.9, 16.03], [3.97, 4.95, 16.06], [9.3, 4.9, 16.06], [6.68, 4.92, 16.06], [9.24, 7.44, 16.86], [6.61, 7.4, 16.94], [3.99, 7.43, 16.91], [1.35, 7.43, 16.89], [9.24, 1.52, 17.68], [6.59, 1.56, 17.75], [1.35, 1.51, 17.7], [3.99, 1.53, 17.76], [9.3, 4.03, 18.53], [1.32, 4.04, 18.54], [6.64, 4.09, 18.63], [3.96, 4.08, 18.64], [1.32, 6.58, 19.42], [9.31, 6.59, 19.42], [6.66, 6.59, 19.47], [3.97, 6.57, 19.46], [9.31, 0.7, 20.2], [1.33, 0.66, 20.22], [6.63, 0.71, 20.28], [4.0, 0.72, 20.31], [1.28, 3.15, 21.05], [9.32, 3.17, 21.08], [3.91, 3.24, 21.1], [6.69, 3.24, 21.12], [1.31, 5.74, 21.84], [6.74, 5.72, 21.9], [9.33, 5.72, 21.91], [3.94, 5.66, 22.06], [6.66, 8.32, 22.75], [4.02, 8.31, 22.78], [2.51, 1.42, 13.15]]}, "notes_on_the_results": {"doubts": ["For Mo in place of Si, with one Si vacancy, at the boundary: its lowest form has an atom on another element's site, and might come apart. Such forms weren't sought systematically, so other cells may have one that was missed. The relaxed hops of its routes don't pass that form, so its barriers assume equilibrium between the forms, and leaving it may take more.", "For Mo in place of Si, with one Si vacancy, at the boundary: its route along [001] passes a form with an atom on another element's site, and such routes weren't sought systematically.", "For Mo in place of Si, with one Si vacancy, at the boundary: its route along [1-30] passes a form with an atom on another element's site, and such routes weren't sought systematically.", "For Mo in place of Si, with one Si vacancy, at the boundary: the final single point at its lowest form is magnetic, which lowers it by 0.10 eV in r²SCAN, and it wasn't relaxed in that state."]}, "run_times": ["search for forms and paths on the learned potential PET-MAD, 4 runs (95 to 173 atoms): 30 to 13,402 s each on 16 vCPUs (AMD EPYC, AMD EPYC 9755).", "r²SCAN relaxations of forms, paths and saddles in the DFT code, 38 runs (95 to 173 atoms): 11 to 236 s each on one H100.", "force constants on the learned potential PET-MAD, from which DFT's optimiser starts, 30 runs (95 to 173 atoms): 49 to 618 s each on 8 vCPUs (AMD EPYC, AMD EPYC 9755, Intel Xeon).", "search for forms and paths on the learned potential PET-MAD, 26 runs (95 to 173 atoms): 2 to 2,927 s each on 8 vCPUs (AMD EPYC, AMD EPYC 9755, Intel Xeon).", "r²SCAN single point, with a search for lower electronic states, in the DFT code, 17 runs (95 to 173 atoms): 41 to 85 s each on one H100.", "PBEsol stresses of the perfect crystal, for its lattice, in the DFT code (3 atoms): 6 s on 16 vCPUs (AMD EPYC).", "PBEsol single point, with a search for lower electronic states, in the DFT code, 6 runs (173 atoms): 21 to 37 s each on one H100.", "RPBE stresses of the perfect crystal, for its lattice, in the DFT code (3 atoms): 6 s on 16 vCPUs (AMD EPYC).", "RPBE single point, with a search for lower electronic states, in the DFT code, 6 runs (173 atoms): 23 to 37 s each on one H100.", "r²SCAN single point, with a search for lower electronic states, in the DFT code (174 atoms): 42 s on one H200.", "PBEsol single point, with a search for lower electronic states, in the DFT code (174 atoms): 25 s on one H200.", "RPBE single point, with a search for lower electronic states, in the DFT code (174 atoms): 19 s on one H200.", "r²SCAN relaxations of forms, paths and saddles in the DFT code, 7 runs (95 atoms): 70 to 754 s each on 8 vCPUs (AMD EPYC 9755).", "r²SCAN single point, with a search for lower electronic states, in the DFT code, 4 runs (95 to 96 atoms): 340 to 816 s each on 8 vCPUs (AMD EPYC, AMD EPYC 9755).", "r²SCAN single point, with a search for lower electronic states, in the DFT code, in which at least one calculation stopped for want of memory, 2 runs (95 atoms): 1,001 to 1,186 s each on 8 vCPUs (AMD EPYC 9755).", "PBEsol single point, with a search for lower electronic states, in the DFT code, 3 runs (95 to 96 atoms): 149 to 269 s each on 8 vCPUs (AMD EPYC, AMD EPYC 9755).", "RPBE single point, with a search for lower electronic states, in the DFT code, 3 runs (95 to 96 atoms): 137 to 270 s each on 8 vCPUs (AMD EPYC, AMD EPYC 9755)."]}